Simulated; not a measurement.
{"formula": "NiO2", "space_group": "P-3m1", "property": "point defect", "of": {"defect": "S on O's site"}, "method": {"name": "r²SCAN+rVV10 supercell at one k-point, searched from several starting structures in PBEsol, corrected for its size, and set against HSE06's band edges", "program": "VASP 6.6.1, with our DFT code for the band edges and the permittivity, and pydefect 0.10.1 for the correction"}, "notes": ["Charges from +2 to −2 were calculated, in a supercell of 72 atoms whose images lie 9.6 Å apart. There, at one mean-value k-point, away from Γ, VASP relaxed twelve defect structures with PBEsol, and then, with r²SCAN+rVV10, the best at each charge that the defect held. A relaxation stops, often at its first step in the second functional, once it is predicted to gain under 4 meV more in the first or 8 meV in the second, and that gain is counted. One that runs out of steps may have up to 50 meV left. The size correction (after Kumagai and Oba) uses a static permittivity of 4.5 to 17.9 by axis.", "The remaining notes are on the crystal's structure and ground state.", "The gap in r²SCAN+rVV10 is typically 20 to 30% too narrow, by our tests."], "caution": "Some of these results are doubtful; see the notes after them.", "structure": {"cell": {"a": 2.772, "c": 4.335}, "sites": [["Ni", "1a", 0, 0, 0], ["O", "2d", "1/3", "2/3", 0.2168]], "relaxed_in": "r²SCAN+rVV10", "starting_structure": "a guess, made by putting other elements into another crystal's structure, and relaxing or resizing it with learned potentials"}, "values": {"host_band_gap_eV": 2.48, "stable_charges": [0], "transition_levels": [], "formation_energy_with_fermi_level_at_valence_band_top_eV": {"0": 7.42}, "formation_energy_with_fermi_level_in_mid_gap_eV": 7.42, "growth_for_these_energies": {"chemical_potentials_from_elements_at_0_K_eV": {"S": -5.95, "O": 0.0}, "in_equilibrium_with": ["the phases into which the crystal would decompose, in its place", "solid Ni₂O₃ (structure by analogy)", "solid NiSO₄ from the Materials Project"]}}, "ground_state": {"method": "r²SCAN+rVV10", "program": "our DFT code", "energy_above_hull_meV_per_atom": 19, "magnetic_order": "none"}, "notes_on_the_results": {"notes": ["Aligned by the mean electrostatic potential, HSE06's valence-band top lies 0.80 eV below r²SCAN+rVV10's, and its conduction-band bottom 0.49 eV above r²SCAN+rVV10's, whose gap is 1.19 eV with the supercell's settings. Unless it is said below, a deep level stays put while those edges move, so its depth changes by that edge's shift.", "The defect is neutral at every Fermi level, with no level in the gap.", "At a charge of 0, it has 3 Ni at 2.15 Å and 2 O at 2.62 Å, where O had 3 Ni at 1.86 Å, and lies 0.4 Å off the site.", "By these energies the crystal can't form from O₂ at 1000 K and 1 bar (−1.10 eV for O), so, of the growths that its competing phases allow, the one that needs the least of that gas is taken, whether or not it is the best. These energies put the crystal 8 meV per atom above its competing phases of other formulas, which is within the functional's error, so it is taken as level with them, which narrows the chemical potentials' range or fixes them.", "The supercell's shape and volume were held, and the strain around this S reaches its images, so the formation energies may be too high or too low.", "An electron that might trap itself beside it wasn't sought. Only the nearest neighbours are listed, so longer bonds may be left out. The host's Ni may turn high-spin beside a defect, which wasn't sought, so lower states may have been missed. In such a compound of Ni, HSE06's gap may be too wide as well as too narrow, and the levels' depths err with it. The edges' error also passes into the formation energies of charged states, and of those with a shallow or localised carrier.", "The remaining notes are on the crystal's structure and ground state.", "The crystal's relaxation began in space group C2/m with 3 atoms in the primitive cell, and ended within 0.03 Å of the higher symmetry of space group P-3m1."], "on_the_method": {"known_error": "This sort of defect wasn't checked systematically, but donors' levels deeper than 0.1 eV were 0.4 eV from measured ones on average, and anion vacancies' 0.6 eV; formation energies were 0.5 eV off for Schottky and Frenkel pairs, nearly all in halides, and a like calculation of neutral oxygen vacancies was 0.8 eV off."}}, "run_times": {"this_property": ["Our DFT code, r²SCAN single point, 2 runs (3 atoms): 4 s (288 k-points) and 8 s (1,296 k-points) on 4 vCPUs (AMD EPYC).", "Our DFT code, r²SCAN single point with band energies, 4 runs (3 atoms): from 4 s (288 k-points, bands at 54 k-points) to 8 s (288 k-points, bands at 518 k-points) on 4 vCPUs (AMD EPYC), summing to 23 s.", "Our DFT code, HSE06 single point with band energies (3 atoms, 600 k-points, bands at 7 k-points): 34 s on 16 vCPUs (AMD EPYC).", "Our DFT code, r²SCAN DFPT Γ-point phonons, permittivity and Born charges with their ground state (3 atoms, 726 k-points, 864-point k-mesh for the field's response in a reduced basis, 2,048-point k-mesh for the sum of the electric susceptibility): 57 s on 16 vCPUs (AMD EPYC).", "pydefect, finite-size charge corrections, 10 runs: 2 to 3 s each on 4 vCPUs, summing to 22 s.", "Its runs, timed or not, include those on the perfect crystal, and any on an element, but not those behind its hull of competing phases."]}}